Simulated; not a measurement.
{"formula": "RhBO3", "space_group": "R-3c", "property": "lattice thermal conductivity", "of": {"temperature_K": 300}, "method": {"name": "the phonons' Boltzmann equation with three-phonon, four-phonon and isotope scattering, and wave-like tunnelling between branches, on forces from r²SCAN", "program": "The DFT code, phono3py 4.13 and FourPhonon 1.3, with our own scripts for the force constants", "known_error": "In our test of r²SCAN near 300 K on 44 crystals that are bonded in three dimensions, it lay typically 13% above single crystals' measured values and 50% above polycrystals', and one in ten was off by a factor of 2."}, "notes": ["The crystal is taken as perfectly ordered, and any mixing of its elements on one kind of site, as in a solid solution, would usually lower the conductivity, and greatly if their masses differ widely.", "The conductivity is a mean over directions, for the perfect lattice as it is at 0 K, whether or not that survives to this temperature.", "The force constants were fitted to the forces in 96 randomly displaced supercells, with Born charges found by perturbation theory with r²SCAN.", "The strongest bonds set the cubic forces' share, which says little of a loosely held atom.", "The carriers' medians are weighted by the heat that each mode carries, and that of the free path needn't be the product of the other two. These medians follow whichever modes still carry the heat, so more scattering can raise them.", "Branches are counted from the lowest at each wavevector.", "The phonons' mesh has 1,089 wavevectors, and a listed mode's share of the heat is that of all its equivalent wavevectors together. The modes nearest Γ also stand for the longer waves that the mesh misses, so their shares, and those of the lowest frequencies, depend on the mesh.", "Tunnelling between branches is in the conductivity, and is left out of the shares of the heat and of the medians.", "The grains' walls are taken to scatter every phonon.", "Wavevectors q are in the reciprocal axes of the conventional cell.", "The remaining notes are on the crystal's structure and ground state.", "In our tests on compounds of Rh, Ir, Pd, Pt or Au with oxygen or a halogen, the gap in r²SCAN was typically 30 to 50% narrower than HSE06's, which may itself be too wide."], "structure": {"cell": {"a": 4.651, "c": 14.433}, "sites": [["Rh", "6b", 0, 0, 0], ["B", "6a", 0, 0, 0.25], ["O", "18e", 0.295, 0, 0.25]], "relaxed_in": "r²SCAN", "starting_structure": "a calculated one from the Materials Cloud three-dimensional crystals database, as copied in the data set Massive Atomic Diversity"}, "values": {"conductivity_W_per_m_K": 63, "conductivity_by_axis_W_per_m_K": {"a": 66, "b": 66, "c": 58}, "isotopically_pure_conductivity_W_per_m_K": 63, "conductivity_in_100_nm_grains_W_per_m_K": 26, "frequency_below_which_heat_is_carried_in_100_nm_grains_cm-1": {"50%": 154, "90%": 284}, "percent_of_heat_by_the_lowest_three_branches_in_100_nm_grains": 74, "lattice_thermal_diffusivity_mm2_per_s": 23, "isochoric_heat_capacity_MJ_per_m3_K": 2.72, "heat_carriers": {"median_free_path_nm": 150, "median_speed_km_per_s": 4.5, "median_lifetime_ps": 30, "percent_of_heat_capacity_that_carries_half_the_heat": 1.7}, "frequency_below_which_heat_is_carried_cm-1": {"50%": 120, "90%": 220}, "percent_of_heat_by_frequency_cm-1": {"0 to 50": 14, "50 to 100": 26, "100 to 150": 29, "150 to 200": 19, "200 to 250": 5, "250 to 300": 4, "over 300": 4}, "percent_of_heat_by_branch": {"1": 25, "2": 33, "3": 29, "4": 3, "5": 2, "6": 1, "7 to 30": 7}, "modes_that_carry_the_most_heat": [{"branch": 3, "at": "q = (1/11, 0, 0)", "equivalent_wavevectors": 6, "frequency_cm-1": 67, "speed_km_per_s": 8.8, "lifetime_ps": 87, "percent_of_heat": 4.7}, {"branch": 2, "at": "q = (1/11, 0, 0)", "equivalent_wavevectors": 6, "frequency_cm-1": 38, "speed_km_per_s": 5.3, "lifetime_ps": 180, "percent_of_heat": 3.5}, {"branch": 3, "at": "q = (0, 0, 1/3)", "equivalent_wavevectors": 2, "frequency_cm-1": 50, "speed_km_per_s": 6.4, "lifetime_ps": 240, "percent_of_heat": 2.6}, {"branch": 3, "at": "q = (0, 1/11, 1/3)", "equivalent_wavevectors": 6, "frequency_cm-1": 81, "speed_km_per_s": 7.4, "lifetime_ps": 74, "percent_of_heat": 2.5}, {"branch": 3, "at": "q = (1/11, 1/11, 1/3)", "equivalent_wavevectors": 12, "frequency_cm-1": 127, "speed_km_per_s": 7.9, "lifetime_ps": 34, "percent_of_heat": 2.0}, {"branch": 2, "at": "q = (1/11, 1/11, 1/3)", "equivalent_wavevectors": 12, "frequency_cm-1": 73, "speed_km_per_s": 5.4, "lifetime_ps": 68, "percent_of_heat": 2.0}, {"branch": 2, "at": "q = (1/11, 0, 1/3)", "equivalent_wavevectors": 6, "frequency_cm-1": 42, "speed_km_per_s": 4.0, "lifetime_ps": 190, "percent_of_heat": 1.9}, {"branch": 1, "at": "q = (1/11, 0, 1/3)", "equivalent_wavevectors": 6, "frequency_cm-1": 41, "speed_km_per_s": 3.9, "lifetime_ps": 180, "percent_of_heat": 1.7}], "heat_capacity_weighted_anharmonic_linewidth_percent_of_frequency": 0.56, "cubic_forces_at_classical_thermal_displacements_percent_of_harmonic": 12, "four_phonon_percent_of_heat_carrying_phonons_scattering": 3, "tunnelling_percent_of_conductivity": 1}, "ground_state": {"method": "r²SCAN", "program": "dft", "energy_above_hull_meV_per_atom": 0, "magnetic_order": "none"}, "notes_on_the_results": {"notes": ["The conductivity would be 3% higher without four-phonon scattering, and 1% higher in the relaxation-time approximation.", "Our own correction for the longest sound waves, which phono3py's mesh samples poorly, gives 10% of the conductivity.", "By the fitted force constants, the lowest optical mode at Γ is 268 cm⁻¹, with 92% of its kinetic energy on O; and the lowest mode of the waves that double the cell, at q = (0, 0, 3/2), is 162 cm⁻¹, moving the atoms mostly perpendicular to c, with 62% of its kinetic energy on Rh and 31% on O.", "A separate calculation of its harmonic spectrum, by frozen waves, found no imaginary mode at its own wavevectors."]}, "run_times": {"this_property": ["Drawing of randomly displaced supercells: 2 s on 4 vCPUs (AMD EPYC).", "r²SCAN single point, 96 runs: from 7 s (40 atoms, 12 k-points) to 72 s (50 atoms, 16 k-points) on 4 vCPUs, summing to 32 min.", "r²SCAN single point, 4 runs: from 4 s (30 atoms, 50 k-points) to 15 s (50 atoms, 50 k-points) on 16 vCPUs (AMD EPYC), summing to 40 s.", "r²SCAN DFPT permittivity and Born charges with their ground state (10 atoms, 196 k-points, further k-points of its own for the field's response): 44 s on 4 vCPUs (AMD EPYC).", "phono3py and FourPhonon, phonon Boltzmann transport with three-phonon scattering and randomly sampled four-phonon processes, after a fit of force constants to given forces (10 atoms, 1,089 three-phonon q-points): 5.2 min on 16 vCPUs (AMD EPYC).", "Together these used 3.7 vCPU-hours."]}}